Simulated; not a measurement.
{"series": "Capture at the levels of Hg_C in diamond", "what_changes": "the charge", "about": "These values are gathered from the members' own records, and the series may have further members that aren't given here. A pair of members is compared in the methods that have both. The methods disagree on it if two put it in opposite orders, each by more than any stated margin, and it's otherwise too close to tell if one is within that margin. Signs are counted likewise. A percentage is null where the mean size is within the margin. Agreement between methods doesn't show that they're right.", "quantities": [{"quantity": "the level above the valence band, in eV", "methods_and_checks": ["DFT, in supercells of 120 to 224 sites, with the screened hybrid HSE06, r²SCAN with 1/ε∞ of exact exchange (DD-r²SCAN), the middle-range hybrid HISS and plain r²SCAN. Each has its own band edges and its own curves, along the line between the two charges' minima. A small v is a vacancy. HSE06's levels passed their lab check, missing 55 measured ones, mostly in Si, Ge and GaN, by 0.13 eV on average (10% of the gap), while HISS's and r²SCAN's failed it. HSE06's differences within a host missed by 0.14 eV, nearly their own mean size, its only three in oxides were about 0.4 eV too shallow, and no gate oxide or silicon nitride was checked."], "members": [{"member": "(+1/0)", "note": "Its own record has further notes.", "HSE06": 1.7, "DD-r²SCAN": 1.91, "HISS": 2.04, "r²SCAN": 1.32}, {"member": "(0/-1)", "note": "Its own record has further notes.", "HSE06": 2.74, "DD-r²SCAN": 2.93, "HISS": 3.09, "r²SCAN": 2.34}, {"member": "(-1/-2)", "HSE06": 3.76, "DD-r²SCAN": 3.95, "HISS": 4.14, "r²SCAN": 3.33}], "agreement": {"margin": 0.03, "all methods": {"on_each_member's_sign": {"agree": 3, "disagree": 0}, "on_each_pair's_order": {"agree": 3, "disagree": 0}}, "DD-r²SCAN against HSE06": {"on_each_member's_sign": {"agree": 3, "disagree": 0}, "on_each_pair's_order": {"agree": 3, "disagree": 0}, "mean_difference": 0.197, "mean_absolute_difference_as_percent_of_the_mean_size": 7.2, "mean_absolute_difference_in_changes_between_members_as_percent_of_their_mean_size": 1.0}, "HISS against HSE06": {"on_each_member's_sign": {"agree": 3, "disagree": 0}, "on_each_pair's_order": {"agree": 3, "disagree": 0}, "mean_difference": 0.357, "mean_absolute_difference_as_percent_of_the_mean_size": 13.0, "mean_absolute_difference_in_changes_between_members_as_percent_of_their_mean_size": 1.9}, "r²SCAN against HSE06": {"on_each_member's_sign": {"agree": 3, "disagree": 0}, "on_each_pair's_order": {"agree": 3, "disagree": 0}, "mean_difference": -0.403, "mean_absolute_difference_as_percent_of_the_mean_size": 14.8, "mean_absolute_difference_in_changes_between_members_as_percent_of_their_mean_size": 2.4}}}, {"quantity": "the mean of the two charges' relaxation energies, in eV", "methods_and_checks": ["DFT, in supercells of 120 to 224 sites, with the screened hybrid HSE06, r²SCAN with 1/ε∞ of exact exchange (DD-r²SCAN), the middle-range hybrid HISS and plain r²SCAN. Each has its own band edges and its own curves, along the line between the two charges' minima. A small v is a vacancy. These missed their lab check: 20 in HSE06, mostly in GaN, were too large by 0.17 eV on average (53% of their mean), as an offset and not a factor, though changes within a host were good to 28%."], "members": [{"member": "(+1/0)", "note": "Its own record has further notes.", "HSE06": 0.14, "DD-r²SCAN": 0.15, "HISS": 0.16, "r²SCAN": 0.14}, {"member": "(0/-1)", "note": "Its own record has further notes.", "HSE06": 0.14, "DD-r²SCAN": 0.14, "HISS": 0.15, "r²SCAN": 0.12}, {"member": "(-1/-2)", "HSE06": 0.12, "DD-r²SCAN": 0.12, "HISS": 0.13, "r²SCAN": 0.11}], "agreement": {"margin": 0.03, "all methods": {"on_each_member's_sign": {"agree": 3, "disagree": 0}, "on_each_pair's_order": {"agree": 0, "disagree": 0, "too_close_to_tell": 3}}, "DD-r²SCAN against HSE06": {"on_each_member's_sign": {"agree": 3, "disagree": 0}, "on_each_pair's_order": {"agree": 0, "disagree": 0, "too_close_to_tell": 3}, "mean_difference": 0.00333, "mean_absolute_difference_as_percent_of_the_mean_size": 2.5, "mean_absolute_difference_in_changes_between_members_as_percent_of_their_mean_size": null}, "HISS against HSE06": {"on_each_member's_sign": {"agree": 3, "disagree": 0}, "on_each_pair's_order": {"agree": 0, "disagree": 0, "too_close_to_tell": 3}, "mean_difference": 0.0133, "mean_absolute_difference_as_percent_of_the_mean_size": 10.0, "mean_absolute_difference_in_changes_between_members_as_percent_of_their_mean_size": null}, "r²SCAN against HSE06": {"on_each_member's_sign": {"agree": 3, "disagree": 0}, "on_each_pair's_order": {"agree": 0, "disagree": 0, "too_close_to_tell": 3}, "mean_difference": -0.01, "mean_absolute_difference_as_percent_of_the_mean_size": 7.5, "mean_absolute_difference_in_changes_between_members_as_percent_of_their_mean_size": null}}}]}